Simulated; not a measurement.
{"formula": "V4O5F7", "space_group": "P1", "property": "electric field gradients and quadrupole couplings", "method": {"name": "r²SCAN+U (U = 1 eV on V)", "program": "dft", "known_error": "In our tests on 74 crystals, none a known magnet or with a U, 83 quadrupole couplings lay typically 10% from the measured ones, but small ones can be far off, and in four salts with nearly degenerate d orbitals Fe's Mössbauer splittings were mostly 1.6 to 3 times too large."}, "notes": ["The gradients are for atoms at rest. Vzz is the tensor's principal value of largest size. A coupling is the size of eQVzz/h, for the isotope's tabulated quadrupole moment Q (Stone, IAEA, INDC(NDS)-0833, 2021). A site's number counts its element's sites in the structure's order.", "The gradients are those of the magnetic state, whose order, uneven filling of the orbitals or slight distortion can give a site a gradient or an asymmetry that the structure's symmetry forbids. Where it makes a site's atoms differ, the largest is given. An NQR line leaves out the hyperfine field of that order, which would split it.", "The remaining notes are on the crystal's structure and ground state.", "In our tests on five chlorides and bromides, the gap in r²SCAN with a U was up to 1.5 eV too narrow. We have tested no fluoride, whose gap may be several eV too narrow.", "r²SCAN+U can choose the wrong magnetic order, or give one to a crystal that really has none.", "A U can give moments to a compound with one d electron that really has none, as it does the metal SrVO₃, and VO₂, whose ions really pair."], "caution": "Some of these results are doubtful; see the notes after them.", "structure": {"cell": {"a": 5.125, "b": 5.328, "c": 7.307, "alpha": 87.17, "beta": 89.88, "gamma": 89.87}, "sites": [["V", "1a", 0, 0, 0], ["V", "1a", -0.0008, 0.0667, 0.5123], ["V", "1a", 0.49, 0.492, 0.0159], ["V", "1a", 0.5014, 0.5771, 0.5255], ["O", "1a", 0.2426, 0.818, 0.9597], ["O", "1a", 0.2401, 0.2462, 0.5539], ["O", "1a", 0.5522, 0.543, 0.748], ["O", "1a", 0.6691, 0.2449, 0.0458], ["O", "1a", 0.6722, 0.8219, 0.4626], ["F", "1a", 0.0607, 0.0382, 0.2559], ["F", "1a", 0.1653, 0.3234, 0.9561], ["F", "1a", 0.1728, 0.7406, 0.5505], ["F", "1a", 0.3682, 0.5307, 0.2641], ["F", "1a", 0.7419, 0.329, 0.4532], ["F", "1a", 0.7473, 0.7435, 0.0671], ["F", "1a", 0.8544, 0.0291, 0.7557]], "relaxed_in": "r²SCAN+U (U = 1 eV on V)", "starting_structure": "a calculated one from the Materials Project"}, "values": {"sites": {"V1": {"Vzz_1e21_V_per_m2": 2.06, "asymmetry": 0.23, "Vzz_axis": "towards a neighbouring O", "isotope": "51V", "quadrupole_coupling_size_MHz": 2.59, "highest_NQR_line_MHz": 0.553}, "V2": {"Vzz_1e21_V_per_m2": -2.1, "asymmetry": 0.15, "Vzz_axis": "at 84° to its shortest bond (to O)", "isotope": "51V", "quadrupole_coupling_size_MHz": 2.64, "highest_NQR_line_MHz": 0.565}, "V3": {"Vzz_1e21_V_per_m2": 1.82, "asymmetry": 0.91, "Vzz_axis": "towards a neighbouring O", "isotope": "51V", "quadrupole_coupling_size_MHz": 2.29, "highest_NQR_line_MHz": 0.447}, "V4": {"Vzz_1e21_V_per_m2": -7.45, "asymmetry": 0.94, "Vzz_axis": "at 43° to its shortest bond (to O)", "isotope": "51V", "quadrupole_coupling_size_MHz": 9.37, "highest_NQR_line_MHz": 1.82}, "O1": {"Vzz_1e21_V_per_m2": -0.79, "asymmetry": 0.33, "isotope": "17O", "quadrupole_coupling_size_MHz": 0.487, "highest_NQR_line_MHz": 0.143}, "O2": {"Vzz_1e21_V_per_m2": -1.19, "asymmetry": 0.76, "isotope": "17O", "quadrupole_coupling_size_MHz": 0.737, "highest_NQR_line_MHz": 0.203}, "O3": {"Vzz_1e21_V_per_m2": -4.77, "asymmetry": 0.21, "isotope": "17O", "quadrupole_coupling_size_MHz": 2.95, "highest_NQR_line_MHz": 0.878}, "O4": {"Vzz_1e21_V_per_m2": -0.94, "asymmetry": 0.4, "isotope": "17O", "quadrupole_coupling_size_MHz": 0.58, "highest_NQR_line_MHz": 0.169}, "O5": {"Vzz_1e21_V_per_m2": -4.32, "asymmetry": 0.62, "isotope": "17O", "quadrupole_coupling_size_MHz": 2.67, "highest_NQR_line_MHz": 0.753}, "F1": {"Vzz_1e21_V_per_m2": 12.6, "asymmetry": 0.13}, "F2": {"Vzz_1e21_V_per_m2": 11.2, "asymmetry": 0.34}, "F3": {"Vzz_1e21_V_per_m2": 12.2, "asymmetry": 0.28}, "F4": {"Vzz_1e21_V_per_m2": 11.3, "asymmetry": 0.25}, "F5": {"Vzz_1e21_V_per_m2": 12.8, "asymmetry": 0.09}, "F6": {"Vzz_1e21_V_per_m2": 12.3, "asymmetry": 0.03}, "F7": {"Vzz_1e21_V_per_m2": 10.5, "asymmetry": 0.37}}}, "ground_state": {"method": "r²SCAN+U", "program": "dft", "energy_above_hull_meV_per_atom": 30, "magnetic_order": "antiferromagnetic", "kind_of_order_is_decided_in_this_method": false}, "notes_on_the_results": {"notes": ["By Löwdin's projections, V1's d orbitals hold 3.10 electrons, and dxy + dx²−y² − (dxz + dyz)/2 − dz² is +0.27, with z along the axis of Vzz; V2's d orbitals hold 3.11 electrons, and dxy + dx²−y² − (dxz + dyz)/2 − dz² is −0.14, with z along the axis of Vzz; V4's d orbitals hold 3.11 electrons, and dxy + dx²−y² − (dxz + dyz)/2 − dz² is −0.28, with z along the axis of Vzz. These counts move charge from anions to cations, so they compare only between sites with like neighbours, and to about 0.03 electron. A positive imbalance makes Vzz more positive, but uneven p orbitals, which aren't counted, often outweigh it.", "Where the asymmetry is near 1, Vzz's sign and axis say little.", "The remaining notes are on the crystal's structure and ground state.", "Another structure of this formula, one from the Materials Project in space group P1 too but with its atoms arranged differently, lies 24 meV per atom below the crystal.", "The magnetic order is undecided, since the lowest states are too close to rank with confidence.", "The gap depends on the order: in r²SCAN+U and on the same k-points, another state, with a net moment of 1.0 μB per formula unit, has a gap that is 0.08 eV narrower.", "The electrons with a U may settle in several states, and this is the lowest that a search found in this cell."]}, "run_times": {"this_property": ["r²SCAN+U single point with electric field gradients (32 atoms, 96 k-points, spin-polarised): 3.0 min on 16 vCPUs (Intel Xeon).", "r²SCAN+U single point (32 atoms, 96 k-points, spin-polarised): 2.0 min on 16 vCPUs (AMD EPYC).", "Together these used 81 vCPU-minutes."]}}